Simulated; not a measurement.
{"formula": "Pb2SnS3", "space_group": "Imm2", "property": "band gap", "method": {"name": "HSE06, without phonons or spin–orbit coupling, but for the values that name the coupling", "program": "dft", "known_error": "In our tests on 27 semiconductors to which it gave under 1 eV, HSE06 missed the measured gap by 0.2 eV on average."}, "notes": ["The change that spin–orbit coupling makes to the gap is from HSE06 made self-consistent with it.", "The gap with the coupling is the one to compare with measurement.", "In our tests on 16 gaps under 4 eV, HSE06 with the coupling was 0.2 eV narrower than measured on average, and it can be 1 eV narrower in an ionic crystal.", "Coordinates of k are in the reciprocal axes of the conventional cell."], "caution": "Some of these results are doubtful; see the notes after them.", "values": {"band_gap_eV": 0.38, "gap_type": "direct", "valence_top_at": "zone-boundary point k = (0.5, 0.5, 0)", "conduction_bottom_at": "zone-boundary point k = (0.5, 0.5, 0)", "least_direct_gap_eV": 0.38, "band_gap_with_spin_orbit_eV": 0.06, "least_direct_gap_with_spin_orbit_eV": 0.06}, "structure": {"cell": {"a": 5.892, "b": 12.486, "c": 4.178}, "sites": [["Pb", "4d", 0, 0.3328, 0], ["Sn", "2a", 0, 0, 0.0127], ["S", "2b", 0, 0.5, 0.4853], ["S", "4d", 0, 0.1616, 0.4789]], "relaxed_in": "r²SCAN+rVV10", "starting_structure": "a calculated one from the Alexandria database"}, "ground_state": {"method": "r²SCAN+rVV10", "program": "dft", "energy_above_hull_meV_per_atom": 35, "band_gap_eV": 0.17, "band_gap_with_spin_orbit_eV": 0.0, "magnetic_order": "none"}, "notes_on_the_results": {"notes": ["In so narrow a gap the coupling may have inverted the bands, which this calculation doesn't check."]}, "run_times": {"this_property": ["HSE06 single point with band energies, 3 runs (6 atoms, 135 k-points): from 13 s to 26 s (both of those: bands at 5 k-points) on 16 vCPUs, summing to 64 s.", "HSE06+SOC single point with band energies, 7 runs (6 atoms, 135 k-points): from 4.0 min (bands at 10 k-points) to 6.3 min (bands at 5 k-points) on 16 vCPUs (Intel Xeon), summing to 34 min.", "Together these used 9.3 vCPU-hours."]}}